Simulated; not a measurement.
{"formula": "BeGeP2", "space_group": "I-42d", "property": "Seebeck coefficient against doping and temperature", "of": {"carriers": "electrons"}, "method": {"name": "Boltzmann equation at a constant relaxation time, on r²SCAN's bands with spin–orbit coupling", "program": "The DFT code and BoltzTraP2 26.3.1"}, "notes": ["BoltzTraP2 interpolated the bands from 321 k-points that symmetry leaves distinct, and misses further points near the edges by about 1 meV.", "Each mass is that of one parabolic band with as many electrons and the same conductivity or Seebeck coefficient.", "The values without an axis are for grains of all orientations side by side.", "While one sign of carrier conducts, the coefficient depends on how the relaxation time changes with energy, and not on its length. The second set of values has scattering in proportion to the density of states, which in doped crystals missed measurements by more, nearly always falling short, and sometimes had the wrong sign.", "Doping only moves the Fermi level in the static crystal's bands, which is crude at 10²¹ per cm³. Phonon drag and polarons are left out, and whether the crystal can be so doped or so heated isn't calculated.", "The remaining notes are on the crystal's structure and ground state.", "The gap in r²SCAN is typically 20 to 30% too narrow, by our tests."], "caution": "Some of these results are doubtful; see the notes after them.", "structure": {"cell": {"a": 5.185, "c": 10.399}, "sites": [["Be", "4a", 0, 0, 0], ["Ge", "4b", 0, 0, 0.5], ["P", "8d", 0.2245, 0.25, 0.125]], "relaxed_in": "r²SCAN", "starting_structure": "a calculated one from the Materials Project"}, "values": {"net_doping_per_cm3": [1e+18, 1e+19, 1e+20, 1e+21], "seebeck_coefficient_microvolt_per_K": {"300 K": [-430, -240, -94, -37], "600 K": [-541, -346, -172, -75], "900 K": [-602, -419, -235, -110]}, "seebeck_coefficient_with_scattering_by_density_of_states_microvolt_per_K": {"300 K": [-366, -180, -48, -10], "600 K": [-466, -272, -103, -25], "900 K": [-522, -332, -151, -44]}, "seebeck_coefficient_by_axis_microvolt_per_K": {"a": {"300 K": [-432, -241, -92, -36], "600 K": [-540, -344, -170, -73], "900 K": [-601, -416, -232, -108]}, "c": {"300 K": [-425, -237, -100, -40], "600 K": [-547, -352, -181, -80], "900 K": [-606, -429, -246, -117]}}, "conductivity_over_relaxation_time_1e18_per_ohm_m_s": {"300 K": [0.068, 0.66, 5.9, 48], "600 K": [0.06, 0.6, 5.6, 48], "900 K": [0.056, 0.55, 5.4, 48]}, "conductivity_over_relaxation_time_by_axis_1e18_per_ohm_m_s": {"a": {"300 K": [0.081, 0.8, 7.1, 55], "600 K": [0.072, 0.72, 6.7, 55], "900 K": [0.067, 0.66, 6.3, 55]}, "c": {"300 K": [0.041, 0.39, 3.5, 33], "600 K": [0.036, 0.36, 3.5, 33], "900 K": [0.035, 0.35, 3.4, 34]}}, "undoped_seebeck_coefficient_microvolt_per_K": {"600 K": 77, "900 K": 90}, "undoped_seebeck_coefficient_with_scattering_by_density_of_states_microvolt_per_K": {"600 K": -278, "900 K": -155}, "undoped_seebeck_coefficient_by_axis_microvolt_per_K": {"a": {"600 K": -16, "900 K": 25}, "c": {"600 K": 339, "900 K": 267}}, "undoped_conductivity_over_relaxation_time_1e18_per_ohm_m_s": {"600 K": 0.00013, "900 K": 0.0098}, "undoped_conductivity_over_relaxation_time_by_axis_1e18_per_ohm_m_s": {"a": {"600 K": 0.00014, "900 K": 0.011}, "c": {"600 K": 0.0001, "900 K": 0.0079}}, "undoped_carriers_of_each_sign_per_cm3": {"600 K": 1000000000000000.0, "900 K": 8.1e+16}, "fermi_level_above_the_conduction_band_bottom_eV": {"300 K": [-0.06, 0.0, 0.11, 0.39], "600 K": [-0.19, -0.07, 0.08, 0.37], "900 K": [-0.34, -0.16, 0.04, 0.35]}, "conductivity_mass_in_electron_masses": {"300 K": [0.42, 0.43, 0.48, 0.59], "600 K": [0.47, 0.47, 0.5, 0.59], "900 K": [0.51, 0.51, 0.53, 0.59]}, "seebeck_mass_in_electron_masses": {"300 K": [0.61, 0.63, 0.72, 1.2], "600 K": [0.72, 0.73, 0.81, 1.3], "900 K": [0.86, 0.86, 0.93, 1.4]}, "highest_power_factor_over_relaxation_time_1e10_W_per_m_K2_s": {"300 K": 6.4, "600 K": 26, "900 K": 58}, "doping_at_that_power_factor_per_cm3": {"300 K": 1e+21, "600 K": 1e+21, "900 K": 1e+21}, "seebeck_coefficient_at_that_power_factor_microvolt_per_K": {"300 K": -37, "600 K": -75, "900 K": -110}, "with_a_coefficient_of_at_least_100_microvolt_per_K": {"highest_power_factor_over_relaxation_time_1e10_W_per_m_K2_s": {"300 K": 5.2, "600 K": 22}, "doping_at_that_power_factor_per_cm3": {"300 K": 8e+19, "600 K": 4e+20}, "seebeck_coefficient_at_that_power_factor_microvolt_per_K": {"300 K": -105, "600 K": -101}}, "gap_of_these_bands_eV": 1.11}, "ground_state": {"method": "r²SCAN", "program": "dft", "energy_above_hull_meV_per_atom": 0, "magnetic_order": "none"}, "notes_on_the_results": {"notes": ["The undoped crystal's own electrons and holes change the coefficient by 10 μV/K or more up to 10¹⁸ per cm³ at 900 K, and the second set's often at heavier doping and lower temperature too. Those values hang on the gap, and on giving electrons and holes the same relaxation time. r²SCAN usually makes a gap too narrow. HSE06 gives these bands a gap of 1.58 eV.", "The bands have a gap of 1.11 eV, against a gap of 1.14 eV without spin–orbit coupling.", "Within 0.3 eV of their bottom, the conduction bands have minima at a point near k = (0, 0, 0.9) (2 valleys). Here k is in the reciprocal axes of the conventional cell. Valleys with a barrier of under 15 meV between them count as one.", "The undoped values hang on the gap, and the coefficient above all on the assumption that electrons and holes have the same relaxation time. At 600 and 900 K the two sets disagree even in its sign, so the bands alone don't settle it. At 600 and 900 K they hold only for a perfect crystal, since a real one's defects can outnumber so few carriers. At 600 K the coefficient can be tens of μV/K off, since the sums count no state over 18 kT from the Fermi level. At 300 K the gap is too wide for the sums to give them.", "The highest power factor is sought among the dopings of 10¹⁷ to 10²¹ per cm³ that give the coefficient the carriers' own sign, and leave the Fermi level within 0.5 eV of the gap. At 300, 600 and 900 K it is still rising at one of those limits. At 300 and 600 K its coefficient is under 100 μV/K in size, so the carriers' own conduction of heat would leave a poor thermoelectric."], "on_the_method": {"known_error": "In our only tests with gaps over 1 eV in r²SCAN, on three oxides and TiCoSb, whose gaps reach 2.2 eV, it fell short of all 14 measured coefficients, typically by a third."}}, "run_times": {"this_property": ["r²SCAN+SOC single point with band energies, 4 runs (8 atoms, 75 k-points): from 8 s (bands at 30 k-points) to 21 s (bands at 163 k-points) on 16 vCPUs (AMD EPYC), summing to 57 s.", "BoltzTraP2, band interpolation and Boltzmann transport (8 atoms, 14 bands, 321 irreducible k-points): 14 s on 4 vCPUs (Intel Xeon).", "BoltzTraP2, band interpolation and search for valleys (8 atoms, 14 bands, 321 irreducible k-points): 18 s on 4 vCPUs (Intel Xeon).", "Together these used 17 vCPU-minutes."]}}